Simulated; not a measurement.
{"formula": "Cs2YbCdBi2", "space_group": "P-4m2", "property": "spin–orbit splittings at the band edges", "method": {"name": "r²SCAN with spin–orbit coupling", "program": "dft", "known_error": "In our tests on 11 semiconductors with no atom heavier than tellurium, r²SCAN's split-off energies were typically 5% under the measured ones (in Carrier and Wei, arXiv:cond-mat/0403409), while its gaps are usually too narrow, and its spin splittings have had only one test against measurement (Sakano et al., arXiv:1205.3005)."}, "notes": ["The bands, and so the gap, were made self-consistent with spin–orbit coupling, with no atom moved.", "The remaining notes are on the crystal's structure and ground state.", "r²SCAN binds trivalent Yb too weakly, by about 0.6 eV for each Yb atom beyond its usual error, and divalent YbCl₂ by 0.4, in our tests against measurement.", "r²SCAN puts ytterbium's filled 4f states too high, so the real gap may be much wider than r²SCAN's."], "structure": {"cell": {"a": 5.133, "c": 9.095}, "sites": [["Cs", "2g", 0, 0.5, 0.357], ["Yb", "1a", 0, 0, 0], ["Cd", "1b", 0.5, 0.5, 0], ["Bi", "2g", 0, 0.5, 0.8059]], "relaxed_in": "r²SCAN+rVV10", "starting_structure": "a calculated one from the Open Quantum Materials Database"}, "values": {"r²SCAN_gap_without_the_coupling_eV": 0.09, "r²SCAN_gap_with_the_coupling_eV": 0.0}, "ground_state": {"method": "r²SCAN+rVV10", "program": "dft", "energy_above_hull_meV_per_atom": 0, "magnetic_order": "none"}, "notes_on_the_results": {"notes": ["With the coupling any gap is under 0.05 eV in this functional, so there are no band edges to tell of.", "The remaining notes are on the crystal's structure and ground state.", "Spin–orbit coupling takes the ground state's density of states at the Fermi level from 0.00 to 0.45 per eV per atom."]}, "run_times": {"this_property": ["r²SCAN single point, 3 runs (6 atoms): from 5 s (75 k-points) to 20 s (384 k-points) on 4 vCPUs (AMD EPYC), summing to 34 s.", "r²SCAN single point with band energies, 2 runs (6 atoms, 192 k-points): 12 s (bands at 14 k-points) and 18 s (bands at 109 k-points) on 4 vCPUs (AMD EPYC).", "r²SCAN+SOC single point with band energies (6 atoms, 128 k-points, with a search for the band edges over many further k-points): 17 s on 16 vCPUs (AMD EPYC).", "Together these used 8.8 vCPU-minutes."]}}